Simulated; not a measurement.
{"material": "P6₃/mcm Sc₅Ge₃(10-11) on P2₁/m MoTe₂(001)", "family": "joints between two conductors", "design": {"substrate": "MoTe2 P2_1/m", "film": "Sc5Ge3", "fit": 1}, "method": "One abrupt interface between two stoichiometric slabs in vacuum, at 0 K, with the film strained to the substrate. Indices are on the axes of each space group's standard setting. Each crystal was relaxed beforehand in r²SCAN+rVV10 in VASP. The learned potential PET-MAD ranked its faces and endings, and with D3 chose the arrangement, and but for magnetic metals and some other magnets set the film's thinning and inner displacements and each slab's far face, which DFT holds as they are. r²SCAN+rVV10 in our DFT code (PAW, 480 eV, dipole correction) relaxed up to 6 Å on each side of the interface, and the same atoms of each slab alone, for up to three pairs of endings. The values are those of the pair with the highest work of separation less the cost of its two cuts, which is the potential's less what the bare slabs gain in DFT.", "check_against_measurements": {"summary": "The works were compared with published values for 30 pairs. The 6 pairs of solid elements, whose values rest on estimated surface energies, were 0.27 J/m² off (root mean square), but the 24 of a metal on a carbide, nitride or boride, mostly measured as liquid drops and then raised by 28% (the median by which the solid metals' calculated surface energies exceed their liquids' measured surface tensions), were 1.3 J/m² too high on average, and their differences hardly beat predicting none (1.15 against 1.26 J/m²). The work functions of 41 faces, nearly all of elements, were 0.31 eV off, and 0.11 eV too low on average. Works between other compounds, and the distance, are unchecked. About a fifth of the library was added after this comparison: most of its magnets, ordered alloys and semimetals, every crystal of over 24 atoms, and those with Pr, Nd or a noble gas.", "properties": {"work of separation": {"bar": "missed, with an error in a change of 1.18 J/m², against a bar of 0.45 and 1.44 for predicting no change", "least_change_taken_as_resolved": "1.45 J/m²"}, "contact potential": {"bar": "missed, with an error in a change of 0.41 eV, against a bar of 0.30 and 0.82 for predicting no change", "least_change_taken_as_resolved": "0.45 eV"}}}, "warnings": ["Nothing tests how far the two crystals would react in time, or whether this interface could be grown. Other faces, endings or oxygen contents can give very different values."], "caution": "Some of these results are doubtful; see the notes after them.", "substrate": {"formula": "MoTe2", "space_group": "P2_1/m", "lattice_lengths_A": [6.331, 3.497, 14.167], "face": "(001)", "cells_in_the_ending": 1, "outer_planes_before_relaxing": "Te, Te at 0.6 Å, Mo₂ at 2.1 Å", "on_the_relaxed_bare_face": "each element's outermost atom lies at a depth of 0.0 Å for Te and 1.9 Å for Mo", "bare_work_function_eV": 4.76}, "film": {"formula": "Sc5Ge3", "space_group": "P6_3/mcm", "lattice_lengths_A": [7.926, 7.926, 5.889], "face": "(10-11)", "cells_in_the_ending": 1, "outer_planes_before_relaxing": "Sc, ScGe at 0.7 Å, ScGe at 1.2 Å, ScGe at 1.6 Å (the cut goes through a plane of Sc₂, and leaves it partly filled, with Sc)", "on_the_relaxed_bare_face": "each element's outermost atom lies at a depth of 0.0 Å for Sc and 0.4 Å for Ge", "note": "The lattice lengths are the unstrained crystal's, and the bare levels the strained film's.", "bare_work_function_eV": 3.34}, "fit": "2 cells of Sc₅Ge₃(10-11) on 6 of MoTe₂(001), with [11-2-3] along [1-20], in 132.8 Å² and 168 atoms; the film is strained by −3.0% and −4.5% in the plane and +2.1% along its normal", "values": {"work_of_separation_J_per_m2": 1.15, "shortest_distance_across_A": 2.76, "contact_potential_eV": -1.42}, "standard_errors": {}, "definitions": {"work_of_separation_J_per_m2": "The energy to part the interface into two relaxed slabs, with the film still strained.", "shortest_distance_across_A": "The shortest distance between an atom of the substrate and one of the film.", "contact_potential_eV": "The film's work function less the substrate's, on the bare faces that join."}, "search": ["the learned potential PET-MAD, with D3's dispersion, relaxed 96 placings of 6 pairs of endings, and has a work of separation of 1.40 J/m² for this one", "MoTe₂ ends, before relaxing and in one cell of its face, in Te, Te at 0.6 Å, Mo₂ at 2.1 Å", "Sc₅Ge₃ ends, before relaxing and in one cell of its face, in Sc, ScGe at 0.7 Å, ScGe at 1.2 Å, ScGe at 1.6 Å (the cut goes through a plane of Sc₂, and leaves it partly filled, with Sc)"], "other_endings": ["in the same DFT with MoTe₂ ending in another arrangement of the same planes, which ranks 0.00 J/m² behind: contact potential −1.42 eV and work of separation 1.15 J/m², with a bare work function of 4.76 eV for MoTe₂ and Sc–Te nearest across (its joined cell's furthest atom, of Te, moved 0.99 Å)", "in the same DFT with Sc₅Ge₃ ending in ScGe, Sc₂ at 0.7 Å, ScGe at 1.4 Å, ScGe at 1.9 Å, which ranks 0.10 J/m² behind: contact potential −1.45 eV and work of separation 1.06 J/m², with a bare work function of 3.31 eV for Sc₅Ge₃ and Ge–Te nearest across (its joined cell's furthest atom, of Te, moved 0.61 Å)", "another pair of endings ties with the first, in this ranking or in the potential's alone, so its values could have come first"], "bonding": "shortest distance across 2.76 Å (Sc–Te, the film's atom first); contacts within 1.17 times their covalent radii and 0.7 Å of both atoms' shortest: Sc–Te 14.3 per nm² at 2.76–3.58 Å, Ge–Te 0.8 per nm² at 2.78 Å", "structure": {"cell_A": [[6.995, 6.331, 0.0], [-6.995, 12.662, 0.0], [0.0, 0.0, 40.32]], "symbols": "Te Te Mo Mo Te Te Te Te Mo Mo Te Te Te Te Mo Mo Te Te Te Te Mo Mo Te Te Te Te Mo Mo Te Te Te Te Mo Mo Te Te Te Te Mo Mo Te Te Te Te Mo Mo Te Te Te Te Mo Mo Te Te Te Te Mo Mo Te Te Te Te Mo Mo Te Te Te Te Mo Mo Te Te Sc Ge Sc Sc Ge Sc Ge Sc Sc Ge Sc Sc Ge Sc Ge Sc Sc Ge Sc Sc Ge Sc Ge Sc Sc Ge Sc Sc Ge Sc Ge Sc Sc Ge Sc Sc Ge Sc Ge Sc Sc Ge Sc Sc Ge Sc Ge Sc Sc Ge Sc Sc Ge Sc Ge Sc Sc Ge Sc Sc Ge Sc Ge Sc Sc Ge Sc Sc Ge Sc Ge Sc Sc Ge Sc Sc Ge Sc Ge Sc Sc Ge Sc Sc Ge Sc Ge Sc Sc Ge Sc Sc Ge Sc Ge Sc", "substrate_atoms": 72, "positions_from_the_learned_potential_A": [[-2.62, 11.37, 7.26], [-0.87, 8.23, 7.83], [-0.87, 10.71, 9.21], [-2.62, 6.66, 9.41], [-2.62, 9.13, 10.76], [-0.87, 12.33, 11.36], [-0.83, 9.53, 14.22], [-2.5, 12.73, 14.76], [-2.44, 10.27, 16.19], [-0.63, 7.89, 16.34], [-0.94, 11.84, 17.87], [-2.59, 8.46, 18.04], [4.38, 5.04, 7.26], [-0.87, 14.56, 7.83], [-0.87, 17.04, 9.21], [-2.62, 12.99, 9.41], [-2.62, 15.46, 10.76], [6.12, 6.0, 11.36], [-0.89, 15.91, 14.28], [4.23, 6.43, 14.79], [4.37, 3.96, 16.19], [-0.84, 14.29, 16.47], [6.04, 5.52, 17.83], [-2.59, 15.02, 18.36], [0.88, 5.04, 7.26], [-4.37, 14.56, 7.83], [2.63, 4.38, 9.21], [-6.12, 12.99, 9.41], [0.88, 2.8, 10.76], [2.62, 6.0, 11.36], [2.64, 3.23, 14.23], [0.96, 6.43, 14.76], [0.83, 3.94, 16.1], [-4.1, 14.23, 16.3], [2.54, 5.46, 17.73], [0.85, 2.15, 17.98], [0.88, 11.37, 7.26], [2.63, 8.23, 7.83], [2.63, 10.71, 9.21], [0.87, 6.66, 9.41], [0.88, 9.13, 10.76], [2.62, 12.33, 11.36], [2.6, 9.69, 14.49], [0.77, 12.74, 14.8], [0.66, 10.28, 16.33], [2.55, 7.99, 16.54], [2.6, 11.87, 17.54], [0.73, 8.62, 18.57], [-6.12, 11.37, 7.26], [-4.37, 8.23, 7.83], [-4.37, 10.71, 9.21], [0.87, 12.99, 9.41], [0.88, 15.46, 10.76], [-4.37, 12.33, 11.36], [-4.4, 9.71, 14.37], [-6.16, 12.8, 14.92], [0.7, 16.63, 16.3], [2.34, 14.32, 16.36], [-4.3, 11.7, 17.71], [0.85, 15.03, 18.57], [-2.62, 5.04, 7.26], [-0.87, 1.9, 7.83], [-0.87, 4.38, 9.21], [4.37, 6.66, 9.41], [4.37, 9.13, 10.76], [-0.87, 6.0, 11.36], [-0.92, 3.25, 14.19], [-2.61, 6.52, 14.89], [4.56, 10.32, 16.27], [5.86, 7.91, 16.3], [-0.76, 5.46, 17.81], [4.4, 8.63, 18.42], [1.85, 13.31, 33.06], [3.53, 11.39, 32.64], [1.2, 10.04, 32.56], [-4.8, 10.13, 31.99], [-0.32, 7.94, 32.1], [-0.84, 5.31, 31.96], [-0.2, 2.68, 31.66], [-2.75, 7.81, 31.04], [4.23, 9.29, 30.95], [1.66, 14.41, 30.38], [2.11, 11.67, 30.22], [6.23, 7.01, 29.92], [1.79, 8.98, 29.91], [-0.01, 6.94, 29.49], [-2.28, 5.48, 29.44], [-3.74, 10.23, 28.78], [-0.36, 3.79, 28.74], [-1.83, 8.53, 28.08], [2.87, 13.36, 28.0], [3.63, 10.17, 27.63], [1.06, 11.33, 27.64], [0.79, 8.62, 27.25], [1.21, 15.4, 27.21], [5.66, 7.94, 26.54], [-1.31, 6.24, 26.44], [3.14, 8.28, 25.78], [-3.44, 8.73, 25.74], [0.69, 3.99, 25.42], [3.27, 12.34, 25.39], [1.45, 10.32, 24.96], [-0.81, 8.81, 24.92], [4.7, 10.4, 24.24], [1.12, 16.6, 24.18], [-0.32, 2.42, 23.51], [-2.58, 10.48, 23.53], [-1.87, 7.19, 23.04], [-4.36, 8.46, 22.9], [2.36, 12.04, 22.79], [2.65, 9.21, 22.58], [0.12, 4.96, 21.99], [-6.87, 12.7, 22.02], [-2.44, 5.25, 21.32], [5.05, 8.89, 21.17], [-4.91, 10.44, 20.76], [-2.46, 9.26, 21.1], [3.0, 13.55, 20.13], [0.65, 2.64, 20.69], [2.57, 10.38, 19.86], [1.85, 3.81, 33.06], [-3.46, 14.56, 32.64], [-5.8, 13.2, 32.56], [2.19, 6.96, 31.99], [-0.32, 17.44, 32.1], [-0.84, 14.81, 31.96], [-0.2, 12.17, 31.66], [4.24, 4.64, 31.04], [-2.76, 12.46, 30.95], [1.66, 4.92, 30.38], [2.11, 2.17, 30.22], [-0.76, 10.18, 29.92], [-5.21, 12.15, 29.91], [-0.01, 16.44, 29.49], [-2.28, 14.98, 29.44], [3.25, 7.06, 28.78], [-0.36, 13.29, 28.74], [5.16, 5.36, 28.08], [2.87, 3.86, 28.0], [-3.36, 13.34, 27.63], [1.06, 1.83, 27.64], [-6.2, 11.79, 27.25], [1.21, 5.9, 27.21], [-1.34, 11.11, 26.54], [-1.31, 15.74, 26.44], [-3.85, 11.45, 25.78], [3.55, 5.56, 25.74], [0.68, 13.46, 25.39], [-3.71, 15.51, 25.39], [-5.52, 13.48, 24.98], [6.2, 5.64, 24.91], [-2.28, 13.54, 24.26], [1.12, 7.13, 24.17], [-0.3, 11.9, 23.37], [4.39, 7.28, 23.58], [-1.86, 16.64, 23.07], [2.64, 5.27, 22.94], [2.32, 2.55, 22.8], [-4.29, 12.4, 22.55], [0.13, 14.4, 21.94], [0.09, 9.49, 21.88], [-2.46, 14.58, 21.49], [-1.94, 11.95, 20.77], [2.2, 7.18, 20.74], [4.65, 6.12, 21.12], [3.14, 4.14, 20.28], [0.69, 12.06, 20.69], [-4.5, 13.52, 19.88]], "relaxed_positions_A": [[-2.62, 11.37, 7.26], [-0.87, 8.23, 7.83], [-0.87, 10.71, 9.21], [-2.62, 6.66, 9.41], [-2.62, 9.13, 10.76], [-0.87, 12.33, 11.36], [-0.83, 9.56, 14.34], [-2.54, 12.71, 14.86], [-2.57, 10.23, 16.26], [-0.62, 7.9, 16.44], [-0.98, 11.85, 17.91], [-2.58, 8.44, 18.14], [4.38, 5.04, 7.26], [-0.87, 14.56, 7.83], [-0.87, 17.04, 9.21], [-2.62, 12.99, 9.41], [-2.62, 15.46, 10.76], [6.12, 6.0, 11.36], [-0.9, 15.98, 14.43], [4.21, 6.43, 14.89], [4.23, 3.97, 16.29], [-0.86, 14.31, 16.56], [6.06, 5.49, 17.87], [-2.6, 15.03, 18.44], [0.88, 5.04, 7.26], [-4.37, 14.56, 7.83], [2.63, 4.38, 9.21], [-6.12, 12.99, 9.41], [0.88, 2.8, 10.76], [2.62, 6.0, 11.36], [2.64, 3.17, 14.27], [0.96, 6.42, 14.86], [0.9, 3.91, 16.18], [-4.11, 14.23, 16.39], [2.52, 5.48, 17.86], [0.85, 2.15, 18.08], [0.88, 11.37, 7.26], [2.63, 8.23, 7.83], [2.63, 10.71, 9.21], [0.87, 6.66, 9.41], [0.88, 9.13, 10.76], [2.62, 12.33, 11.36], [2.61, 9.71, 14.59], [0.76, 12.72, 14.92], [0.67, 10.3, 16.44], [2.55, 8.02, 16.65], [2.64, 11.85, 17.68], [0.72, 8.62, 18.68], [-6.12, 11.37, 7.26], [-4.37, 8.23, 7.83], [-4.37, 10.71, 9.21], [0.87, 12.99, 9.41], [0.88, 15.46, 10.76], [-4.37, 12.33, 11.36], [-4.43, 9.62, 14.38], [-6.14, 12.76, 15.03], [0.85, 16.57, 16.39], [2.37, 14.3, 16.46], [-4.3, 11.69, 17.99], [0.86, 15.01, 18.67], [-2.62, 5.04, 7.26], [-0.87, 1.9, 7.83], [-0.87, 4.38, 9.21], [4.37, 6.66, 9.41], [4.37, 9.13, 10.76], [-0.87, 6.0, 11.36], [-0.91, 3.22, 14.29], [-2.58, 6.51, 14.96], [4.58, 10.32, 16.35], [5.87, 7.89, 16.4], [-0.75, 5.48, 17.86], [4.42, 8.66, 18.53], [1.85, 13.31, 33.22], [3.53, 11.39, 32.8], [1.2, 10.04, 32.72], [-4.81, 10.13, 32.15], [-0.32, 7.94, 32.26], [-0.84, 5.31, 32.12], [-0.2, 2.68, 31.82], [-2.75, 7.81, 31.2], [4.23, 9.29, 31.11], [1.66, 14.41, 30.54], [2.1, 11.67, 30.38], [6.23, 7.01, 30.08], [1.79, 8.98, 30.07], [-0.02, 6.94, 29.65], [-2.29, 5.48, 29.6], [-3.75, 10.23, 28.94], [-0.37, 3.79, 28.9], [-1.84, 8.52, 28.24], [2.87, 13.36, 28.16], [3.63, 10.17, 27.79], [1.06, 11.33, 27.8], [0.79, 8.62, 27.41], [1.2, 15.4, 27.37], [5.65, 7.94, 26.7], [-1.31, 6.24, 26.6], [3.14, 8.28, 25.94], [-3.45, 8.73, 25.9], [0.69, 3.98, 25.57], [3.25, 12.33, 25.57], [1.43, 10.31, 25.09], [-0.82, 8.81, 25.08], [4.7, 10.4, 24.38], [1.12, 16.61, 24.31], [-0.3, 2.43, 23.63], [-2.57, 10.51, 23.69], [-1.88, 7.22, 23.19], [-4.35, 8.47, 23.05], [2.38, 12.08, 22.96], [2.66, 9.23, 22.73], [0.13, 5.0, 22.16], [-6.87, 12.7, 22.13], [-2.42, 5.27, 21.42], [5.08, 8.91, 21.3], [-4.91, 10.45, 20.93], [-2.44, 9.28, 21.23], [3.02, 13.57, 20.28], [0.67, 2.7, 20.8], [2.57, 10.39, 20.02], [1.85, 3.81, 33.22], [-3.47, 14.56, 32.8], [-5.8, 13.2, 32.72], [2.19, 6.96, 32.15], [-0.32, 17.44, 32.26], [-0.84, 14.81, 32.12], [-0.2, 12.17, 31.82], [4.24, 4.64, 31.2], [-2.77, 12.46, 31.11], [1.66, 4.91, 30.54], [2.1, 2.17, 30.38], [-0.77, 10.17, 30.08], [-5.21, 12.14, 30.07], [-0.02, 16.44, 29.65], [-2.29, 14.98, 29.6], [3.25, 7.06, 28.94], [-0.37, 13.29, 28.9], [5.16, 5.36, 28.24], [2.87, 3.86, 28.16], [-3.36, 13.34, 27.79], [1.06, 1.83, 27.8], [-6.2, 11.79, 27.41], [1.2, 5.9, 27.37], [-1.34, 11.11, 26.7], [-1.31, 15.74, 26.6], [-3.86, 11.45, 25.94], [3.55, 5.56, 25.9], [0.68, 13.47, 25.52], [-3.73, 15.49, 25.56], [-5.52, 13.46, 25.08], [6.19, 5.64, 25.08], [-2.26, 13.56, 24.39], [1.12, 7.13, 24.3], [-0.29, 11.91, 23.48], [4.41, 7.3, 23.72], [-1.86, 16.66, 23.22], [2.66, 5.29, 23.08], [2.33, 2.6, 22.96], [-4.26, 12.44, 22.68], [0.13, 14.42, 22.12], [0.1, 9.47, 22.01], [-2.45, 14.58, 21.62], [-1.89, 11.94, 20.87], [2.2, 7.19, 20.89], [4.67, 6.17, 21.22], [3.21, 4.14, 20.43], [0.71, 12.08, 20.82], [-4.48, 13.59, 20.02]], "largest_force_eV_per_A": 0.054}, "notes_on_the_results": {"warnings": ["MoTe₂ has few states at its Fermi level, which its faces, strain or doping can therefore move, and it's calculated without spin–orbit coupling."]}, "run_times": ["structure search with the learned potential PET-MAD and D3 (168 atoms): 459 s on 16 vCPUs (AMD EPYC).", "r²SCAN+rVV10 relaxation of a slab in our DFT code, 7 runs (72 to 168 atoms): 69 to 2,407 s each on 16 vCPUs (AMD EPYC, Intel Xeon).", "r²SCAN+rVV10 single point of a slab in our DFT code, 3 runs (168 atoms): 346 to 380 s each on 60 vCPUs (Intel Xeon).", "r²SCAN+rVV10 single point of a slab in our DFT code, 4 runs (72 to 96 atoms): 92 to 307 s each on 16 vCPUs (AMD EPYC)."]}